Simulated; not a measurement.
{"formula": "Cs3Cu2I5", "space_group": "Pnma", "property": "relaxed structure and ground state", "method": {"name": "optB88-vdW", "program": "VASP 6.6.1", "in_general": "The crystal is relaxed with density functional theory in VASP, a plane-wave PAW code, using optB88-vdW, a nonlocal van der Waals functional, with spin. DFT starts from a learned potential's guess (PET-MAD or PET-OMat) where that lies near the starting structure, and from the starting structure too where the guess goes far. A few collinear magnetic orders are tried wherever a moment survives, and the relaxation keeps the starting symmetry unless such an order lowers it. All this is at 0 K, for perfectly ordered crystals, without zero-point energy, spin–orbit coupling or a Hubbard U. VASP gives the energies, forces and stresses, and our own optimiser moves the atoms and the cell, with the stress corrected for the finite cutoff.", "caveats": ["Spin–orbit coupling, which is left out, may narrow this gap. In our tests on 207 iodides, pooled over methods from PBE and r²SCAN to hybrids and G₀W₀, it took 0.2 eV off the gap in the median, and up to 0.5."]}, "structure": {"cell": {"a": 10.149, "b": 11.619, "c": 14.201}, "sites": [["Cs", "4c", 0.0858, 0.25, 0.0509], ["Cs", "8d", 0.0508, 0.5112, 0.3218], ["Cu", "4c", 0.2082, 0.25, 0.453], ["Cu", "4c", 0.2454, 0.25, 0.6272], ["I", "4c", 0.1601, 0.25, 0.795], ["I", "4c", 0.2962, 0.25, 0.2824], ["I", "4c", 0.4582, 0.25, 0.0113], ["I", "8d", 0.1933, 0.5562, 0.0501]], "relaxed_in": "optB88-vdW", "starting_structure": "a measured one from the Crystallography Open Database", "before_relaxation": {"space_group": "Pnma", "cell": {"a": 10.174, "b": 11.653, "c": 14.362}, "sites": [["Cs", "4c", 0.0948, 0.25, 0.0506], ["Cs", "8d", 0.0524, 0.5103, 0.3217], ["Cu", "4c", 0.2125, 0.25, 0.4527], ["Cu", "4c", 0.2409, 0.25, 0.6299], ["I", "4c", 0.1574, 0.25, 0.7931], ["I", "4c", 0.3012, 0.25, 0.2837], ["I", "4c", 0.4682, 0.25, 0.0108], ["I", "8d", 0.1918, 0.5609, 0.0516]]}}, "values": {"volume_Å3_per_atom": 41.86, "density_g_per_cm3": 4.6, "formation_energy_eV_per_atom": -1.078, "band_gap_eV": 2.46, "least_direct_gap_eV": 2.46, "magnetic_order": "none"}, "measured": ["Measured at an unlisted temperature: a = 10.174 Å, b = 11.653 Å and c = 14.362 Å (Jiang et al., RSC Advances, 2023; COD 7246300). The relaxed volume is 1.6% smaller. In the measured cell, the relaxed fractional coordinates put every atom within 0.11 Å of its measured place."], "notes_on_the_results": {"notes": ["Relaxed Cs₃Cu₂I₅: space group Pnma, 40 atoms in the primitive cell, 41.86 Å³ per atom, 4.60 g/cm³", "Neighbours: Cs1 has 8 I at 3.71 to 3.92 Å and 1 Cu at 3.83 Å [CsI₈ triangular dodecahedron]. Cs2 has 9 I at 3.87 to 4.25 Å and 2 Cu at 3.90 and 4.15 Å. Cu1 has 1 Cu at 2.50 Å and 4 I (1 at 2.58, 1 at 2.59 and 2 at 2.82 Å) [CuI₄ tetrahedron, angles 105 to 122°]. Cu2 has 1 Cu at 2.50 Å and 4 I (1 at 2.54, 2 at 2.58 and 1 at 3.52 Å) [CuI₄, with angles of 88, 104, 119 and 122°]. I1 has 1 Cu at 2.54 Å and 5 Cs (1 at 3.71, 2 at 3.88 and 2 at 4.06 Å). I2 has 1 Cu at 2.58 Å and 6 Cs at 3.77 to 4.25 Å. I3 has 2 Cu at 2.59 and 3.52 Å and 5 Cs (1 at 3.82, 2 at 3.87 and 2 at 3.96 Å). I4 has 2 Cu at 2.58 and 2.82 Å (55° apart) and 5 Cs at 3.72 to 4.23 Å.", "Formation energy: −1.078 eV per atom, from bcc Cs (space group Im-3m), fcc Cu (space group Fm-3m) and solid I₂ (space group Cmce).", "Magnetism: no moments survive from a start with parallel spins.", "Band gap (optB88-vdW): 2.46 eV, direct, at Γ. Spin–orbit coupling, which is left out, may narrow this gap. In our tests on 207 iodides, pooled over methods from PBE and r²SCAN to hybrids and G₀W₀, it took 0.2 eV off the gap in the median, and up to 0.5."]}, "run_times": {"this_calculation": ["The learned potential PET-MAD, first guess at the structure, which DFT may not use (40 atoms): 18 s on 4 vCPUs (AMD EPYC).", "VASP, optB88-vdW single point (40 atoms, 4 k-points, spin-polarised, light settings): 6.2 min on 32 vCPUs (Intel Xeon).", "The learned potential PET-OMat, finite-difference Hessian to precondition DFT's relaxation, 2 runs (40 atoms): 10 to 11 s each on 4 vCPUs (Intel Xeon).", "VASP, optB88-vdW relaxation, 2 runs (40 atoms): 21 min (4 k-points, 4 steps) and 27 min (3×3×3 k-mesh, 3 steps) on 32 vCPUs (Intel Xeon).", "VASP, optB88-vdW single point with band energies (40 atoms, 8 k-points, bands at 47 k-points): 30 min on 32 vCPUs (Intel Xeon).", "Together these used 44 vCPU-hours."]}}